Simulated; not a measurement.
{"formula": "GaP", "space_group": "F-43m", "property": "point defect", "of": {"defect": "P on Ga's site"}, "method": {"name": "DD-RSH-CAM supercell at one k-point, with the atoms relaxed from where r²SCAN left them after a search in PBEsol, and corrected for its size, with r²SCAN's changes of energy in a larger supercell of 128 atoms", "program": "VASP 6.6.1, with our DFT code for the band gap and the permittivities, and pydefect 0.10.1 for the correction", "known_error": "This sort of defect wasn't checked systematically, but donors' levels deeper than 0.1 eV were 0.4 eV from measured ones on average, and anion vacancies' 0.2 eV; those tests had no larger supercell and no relaxation in the hybrid."}, "notes": ["Only the nearest neighbours are listed, so longer bonds may be left out.", "The remaining notes are on the crystal's structure and ground state.", "The gap in r²SCAN is typically 20 to 30% too narrow, by our tests."], "caution": "Some of these results are doubtful; see the notes after them.", "structure": {"cell": {"a": 5.452}, "sites": [["Ga", "4a", 0, 0, 0], ["P", "4c", 0.25, 0.25, 0.25]], "relaxed_in": "r²SCAN", "starting_structure": "a measured one from the Crystallography Open Database"}, "values": {"host_band_gap_eV": 2.32, "stable_charges": [2, 1, 0, -1], "transition_levels": [{"charges": "+2/+1", "above_valence_band_eV": 1.1, "below_conduction_band_eV": 1.22}, {"charges": "+1/0", "above_valence_band_eV": 1.43, "below_conduction_band_eV": 0.89}, {"charges": "0/-1", "above_valence_band_eV": 2.02, "below_conduction_band_eV": 0.31}], "capture_of_a_carrier": {"charge_before": 2, "captures": "electron", "zero_phonon_line_eV": 1.22, "relaxation_energy_eV": 0.3, "mean_phonon_energy_meV": 34, "huang_rhys_factor": 8.9, "classical_barrier_to_nonradiative_capture_eV": 0.72, "emission_peak_if_radiative_eV": 0.92, "emission_width_at_300_K_eV": 0.31}}, "ground_state": {"method": "r²SCAN", "program": "our DFT code", "energy_above_hull_meV_per_atom": 0, "magnetic_order": "none"}, "notes_on_the_results": {"notes": ["Charges from +2 to −4 were calculated, in a supercell of 54 atoms whose images lie 11.6 Å apart. There, at one mean-value k-point, away from Γ, VASP relaxed 23 defect structures with PBEsol, and then, with r²SCAN, the best at each charge that the defect held. A relaxation stops, often at its first step in the second functional, once it is predicted to gain under 4 meV more in the first or 8 meV in the second, and that gain is counted. One that runs out of steps may have up to 50 meV left. The size correction (after Kumagai and Oba) uses a static permittivity of 11.4.", "VASP then relaxed the perfect cell and seven of the defect's structures in DD-RSH-CAM, on the same lattice. The perfect cell's atoms hardly moved. The valence-band top is the perfect cell's highest level, moved by r²SCAN's step from its k-point to the true top, and the gap of 2.3 eV is DD-RSH-CAM's by our DFT code. DD-RSH-CAM's share of exact exchange falls from 100% at short range to 11% at long range, which is the inverse of the crystal's electronic permittivity, and is half way between at 0.4 Å.", "With r²SCAN, VASP also relaxed the states that are stable or nearly so in a larger supercell, of 128 atoms whose images lie 15.4 Å apart, and corrected them likewise. That changed their energies by −0.05 eV at +2, +0.10 eV at +1, +0.18 eV at 0, +0.13 eV at −1 and +0.12 eV at −2. DD-RSH-CAM wasn't run in that cell, and its energies at those charges are given the same changes. A still larger cell might move a level by up to as much again, either way.", "As the Fermi level rises through the gap, the defect's charge goes from +2 to +1, then 0, then −1. (+2/+1) lies 1.10 eV above the valence-band top and 1.22 eV below the conduction-band bottom. (+1/0) lies 1.43 eV above the valence-band top and 0.89 eV below the conduction-band bottom. (0/−1) lies 2.02 eV above the valence-band top and 0.31 eV below the conduction-band bottom.", "Counting from the valence-band top, the study from r²SCAN's energies, in HSE06's gap of 2.3 eV, has (+2/+1) at 0.89 eV; (+1/0) at 1.29 eV; (0/−1) at 1.83 eV. That puts (+2/+1) 1.38 eV, (+1/0) 0.97 eV and (0/−1) 0.43 eV below HSE06's conduction-band bottom.", "At a charge of +2, it has 4 P at 2.25 Å, where Ga had 4 P at 2.36 Å. At a charge of +1, with one unpaired electron and 68% of the atoms' spin on three P, it has 4 P at 2.27 to 2.35 Å, where Ga had 4 P at 2.36 Å. At a charge of 0, it has 4 P at 2.29 to 2.42 Å, where Ga had 4 P at 2.36 Å. At a charge of −1, with one unpaired electron and 44% of the atoms' spin on one P, it has 3 P at 2.24 to 2.29 Å, where Ga had 4 P at 2.36 Å, and lies 1.0 Å off the site.", "The defect's own relaxation in DD-RSH-CAM gained 0.01 eV at +2, 0.00 eV at +1, 0.01 eV at 0, 0.02 eV at −1, 0.02 eV at −2, 0.02 eV at −3 and 0.03 eV at −4.", "At a charge of +2 the defect can capture an electron from the conduction-band bottom, which frees 1.22 eV. The atoms then move, by 2.2 amu^½ Å in mass-weighted distance, and give 0.30 eV to phonons, so the emission peaks at 0.92 eV. Of that relaxation, 0.03 eV is the correction for the cell's size, mostly for the ions' polarisation beyond it. The motion and its forces are only those within the cell. By the forces that set off that motion, the phonons' mean energy is 34 meV, and so the Huang–Rhys factor is 8.9. That makes the band 0.24 eV wide at half its height in the cold, and 0.31 eV at 300 K. The two states' parabolas cross 0.72 eV up, which is the classical barrier to capture without light. Any error in DD-RSH-CAM's gap passes into these energies. Stiff modes rule the phonons' mean energy, so the Huang–Rhys factor is a lower bound. This hybrid's light wasn't checked against measurement."]}, "run_times": {"this_property": ["Our DFT code, r²SCAN DFPT permittivity and Born charges with their ground state (2 atoms, 7×7×7 k-mesh, 12×12×12 k-mesh for the density and further k-points of its own for the field's response): 11 s on 4 vCPUs (Intel Xeon 6975P-C).", "Our DFT code, RPA@r²SCAN dielectric matrix at one q-point with its ground state (2 atoms, 2×2×2 k-mesh, 364 empty bands, 150 eV screening cutoff): 1 s on 4 vCPUs (AMD EPYC).", "Our DFT code, DD-RSH-CAM single point (2 atoms, 6×6×6 k-mesh): 6 s on 16 vCPUs (AMD EPYC).", "Our DFT code, DD-RSH-CAM's screened stand-in single point with band energies (2 atoms, 6×6×6 k-mesh, bands at 2 k-points): 9 s on 16 vCPUs (AMD EPYC).", "Our DFT code, r²SCAN single point (2 atoms, 6×6×6 k-mesh): 5 s on 4 vCPUs (Intel Xeon).", "Our DFT code, HSE06 single point with band energies (2 atoms, 6×6×6 k-mesh, bands at 2 k-points): 8 s on 16 vCPUs (AMD EPYC).", "Our DFT code, r²SCAN single point with band energies (2 atoms, 432 k-points, bands at 4 k-points): 2 s on 4 vCPUs (AMD EPYC 9R45).", "Our DFT code, r²SCAN DFPT Γ-point phonons, permittivity and Born charges with their ground state (2 atoms, 7×7×7 k-mesh, 12×12×12 k-mesh for the density and further k-points of its own for the field's response): 9 s on 4 vCPUs (Intel Xeon 6975P-C).", "pydefect, finite-size charge corrections, 37 runs: 1 to 4 s each on 4 vCPUs, summing to 74 s.", "Its runs, timed or not, include those on the perfect crystal, and the semilocal search for the defect's structures."]}}